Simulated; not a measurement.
{"formula": "GeSi7", "space_group": "P-43m", "property": "point defect", "of": {"defect": "Sn on Ge's site"}, "method": {"name": "HSE06 supercell at one k-point, with the atoms held where r²SCAN left them after a search in PBEsol, and corrected for its size", "program": "VASP 6.6.1, with our DFT code for the band gap and the permittivities, and pydefect 0.10.1 for the correction", "known_error": "This sort of defect wasn't checked systematically, but donors' levels deeper than 0.1 eV were 0.3 eV from measured ones on average, and anion vacancies' 0.5 eV."}, "notes": ["Charges from +2 to −2 were calculated, in a supercell of 48 atoms whose images lie 9.5 Å apart. There, at one mean-value k-point, away from Γ, VASP relaxed twelve defect structures with PBEsol, and then, with r²SCAN, the best at each charge that the defect held. A relaxation stops, often at its first step in the second functional, once it is predicted to gain under 4 meV more in the first or 8 meV in the second, and that gain is counted. One that runs out of steps may have up to 50 meV left. The size correction (after Kumagai and Oba) uses a static permittivity of 12.0.", "VASP then ran HSE06 on one of the defect's structures and on the perfect cell, with the atoms held. Those are the states that were stable in r²SCAN or might become so, and the hybrid hasn't tested any other charge. The valence-band top is the perfect cell's highest level, moved by r²SCAN's step from its k-point to the true top, and the gap of 1.0 eV is HSE06's by our DFT code.", "An electron that might trap itself beside it wasn't sought. Only the nearest neighbours are listed, so longer bonds may be left out."], "structure": {"cell": {"a": 5.469}, "sites": [["Ge", "1a", 0, 0, 0], ["Si", "3c", 0, 0.5, 0.5], ["Si", "4e", 0.2525, 0.2525, 0.2525]], "relaxed_in": "r²SCAN", "starting_structure": "a calculated one from the Materials Project"}, "values": {"host_band_gap_eV": 0.97, "stable_charges": [0], "transition_levels": []}, "ground_state": {"method": "r²SCAN", "program": "our DFT code", "energy_above_hull_meV_per_atom": 4, "magnetic_order": "none"}, "notes_on_the_results": {"notes": ["The defect is neutral at every Fermi level, with no level found in the gap. No positive state was found to be stable in the gap. No negative state was found to be stable in the gap.", "Counting from the valence-band top, the study from r²SCAN's energies, in the same gap, has no level in the gap.", "At a charge of 0, it has 4 Si at 2.54 Å, where Ge had 4 Si at 2.39 Å.", "The remaining notes are on the crystal's structure and ground state.", "At its size, the gap in r²SCAN is typically 20 to 40% too narrow, by our tests, and can be under half the real one."]}, "run_times": {"this_property": ["Our DFT code, r²SCAN single point (8 atoms, 54 k-points): 7 s on 4 vCPUs (Intel Xeon Platinum 8259CL).", "Our DFT code, HSE06 single point with band energies (8 atoms, 5×5×5 k-mesh, bands at 1 k-point): 12 s on 16 vCPUs (AMD EPYC).", "Our DFT code, r²SCAN single point with band energies (8 atoms, 108 k-points, bands at 4 k-points): 5 s on 4 vCPUs (AMD EPYC).", "Our DFT code, r²SCAN DFPT Γ-point phonons, permittivity and Born charges with their ground state (8 atoms, 256 k-points, further k-points of its own for the field's response): 77 s on 4 vCPUs (Intel Xeon 6975P-C).", "pydefect, finite-size charge corrections, 11 runs: 2 to 3 s each on 4 vCPUs (AMD EPYC), summing to 26 s.", "Its runs, timed or not, include those on the perfect crystal, and the semilocal search for the defect's structures."]}}